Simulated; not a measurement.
{"series": "Core levels of the products of the adsorption of SiCl4 on metals with adsorbed O", "what_changes": "the metal, with its usual cover of O", "about": "These values are gathered from the members' own records, and the series may have further members that aren't given here. A pair of members is compared in the methods that have both. The methods disagree on it if two put it in opposite orders, each by more than any stated margin, and it's otherwise too close to tell if one is within that margin. Signs are counted likewise. A percentage is null where the mean size is within the margin. Agreement between methods doesn't show that they're right.", "quantities": [{"quantity": "Si 2p3/2 binding energy from the Fermi level, in eV", "methods_and_checks": ["Plane-wave PAW DFT in VASP 6.6.1, as the difference of total energies with and without a core hole, corrected on a surface for the hole's periodic images. Each functional takes the same structure, which r²SCAN+rVV10 in our DFT code relaxed, mostly from a learned potential's proposal. Each element's binding energies are tied to one measured line, so the functionals' agreement on their size shows little, and it's their changes between members that test them. The runs have a frozen core, and on our test molecules r²SCAN's 2p shifts of Al, Si, P and S were on average 6 to 7% larger than all-electron PySCF's, by up to 0.6 eV, and some metals' were off by as large a share or more. A small shift whose initial- and final-state parts nearly cancel can be off by a larger one. A member with unlike atoms of an element gives the sort that its note names. Unless the quantity names an element, that atom can be of another element from one member to the next, as the one that binds comes first. Outside metals each face has its own zero, its vacuum level, so a change of binding energy between faces includes that of their potentials, and spectra wouldn't show it as it stands. Members can differ in their site and coverage, and their own records have the known errors."], "members": [{"member": "Mo(110), with half a layer of O in threefold hollows (2×1)", "note": "2p3/2 of Si in Cl3Si, bonded to 3 Cl, and to O of the surface; its sort is unchecked against measurements", "r²SCAN": 103.42, "RPBE": 103.19, "PBEsol": 103.15}, {"member": "Ru(0001), with a quarter layer of O in hcp hollows (2×2)", "note": "2p3/2 of Si in Cl2Si, bonded to 2 Cl, and to O and Ru of the surface; its sort is unchecked against measurements", "r²SCAN": 100.8, "RPBE": 100.77, "PBEsol": 100.81}, {"member": "Ir(111), with a quarter layer of O in fcc hollows (2×2)", "note": "2p3/2 of Si in Cl3Si, bonded to 3 Cl, and to O of the surface; its sort is unchecked against measurements", "r²SCAN": 102.15, "RPBE": 102.03, "PBEsol": 101.98}], "agreement": {"margin": 0.1, "all methods": {"on_each_member's_sign": {"agree": 3, "disagree": 0}, "on_each_pair's_order": {"agree": 3, "disagree": 0}}, "RPBE against r²SCAN": {"on_each_member's_sign": {"agree": 3, "disagree": 0}, "on_each_pair's_order": {"agree": 3, "disagree": 0}, "mean_difference": -0.127, "mean_absolute_difference_as_percent_of_the_mean_size": 0.1, "mean_absolute_difference_in_changes_between_members_as_percent_of_their_mean_size": 7.6}, "PBEsol against r²SCAN": {"on_each_member's_sign": {"agree": 3, "disagree": 0}, "on_each_pair's_order": {"agree": 3, "disagree": 0}, "mean_difference": -0.143, "mean_absolute_difference_as_percent_of_the_mean_size": 0.1, "mean_absolute_difference_in_changes_between_members_as_percent_of_their_mean_size": 10.7}}}, {"quantity": "shift from free SiCl4's Si bonded to 4 Cl, in eV", "methods_and_checks": ["Plane-wave PAW DFT in VASP 6.6.1, as the difference of total energies with and without a core hole, corrected on a surface for the hole's periodic images. Each functional takes the same structure, which r²SCAN+rVV10 in our DFT code relaxed, mostly from a learned potential's proposal. Each element's binding energies are tied to one measured line, so the functionals' agreement on their size shows little, and it's their changes between members that test them. The runs have a frozen core, and on our test molecules r²SCAN's 2p shifts of Al, Si, P and S were on average 6 to 7% larger than all-electron PySCF's, by up to 0.6 eV, and some metals' were off by as large a share or more. A small shift whose initial- and final-state parts nearly cancel can be off by a larger one. A member with unlike atoms of an element gives the sort that its note names. Unless the quantity names an element, that atom can be of another element from one member to the next, as the one that binds comes first. Outside metals each face has its own zero, its vacuum level, so a change of binding energy between faces includes that of their potentials, and spectra wouldn't show it as it stands. Members can differ in their site and coverage, and their own records have the known errors."], "members": [{"member": "Mo(110), with half a layer of O in threefold hollows (2×1)", "note": "2p3/2 of Si in Cl3Si, bonded to 3 Cl, and to O of the surface; counted from free SiCl4's Si bonded to 4 Cl; its sort is unchecked against measurements", "r²SCAN": -1.69, "RPBE": -1.82, "PBEsol": -1.68}, {"member": "Ru(0001), with a quarter layer of O in hcp hollows (2×2)", "note": "2p3/2 of Si in Cl2Si, bonded to 2 Cl, and to O and Ru of the surface; counted from free SiCl4's Si bonded to 4 Cl; its sort is unchecked against measurements", "r²SCAN": -4.19, "RPBE": -4.12, "PBEsol": -3.87}, {"member": "Ir(111), with a quarter layer of O in fcc hollows (2×2)", "note": "2p3/2 of Si in Cl3Si, bonded to 3 Cl, and to O of the surface; counted from free SiCl4's Si bonded to 4 Cl; its sort is unchecked against measurements", "r²SCAN": -2.34, "RPBE": -2.42, "PBEsol": -2.27}], "agreement": {"margin": 0.1, "all methods": {"on_each_member's_sign": {"agree": 3, "disagree": 0}, "on_each_pair's_order": {"agree": 3, "disagree": 0}}, "RPBE against r²SCAN": {"on_each_member's_sign": {"agree": 3, "disagree": 0}, "on_each_pair's_order": {"agree": 3, "disagree": 0}, "mean_difference": -0.0467, "mean_absolute_difference_as_percent_of_the_mean_size": 3.4, "mean_absolute_difference_in_changes_between_members_as_percent_of_their_mean_size": 8.0}, "PBEsol against r²SCAN": {"on_each_member's_sign": {"agree": 3, "disagree": 0}, "on_each_pair's_order": {"agree": 3, "disagree": 0}, "mean_difference": 0.133, "mean_absolute_difference_as_percent_of_the_mean_size": 4.9, "mean_absolute_difference_in_changes_between_members_as_percent_of_their_mean_size": 12.4}}}, {"quantity": "Cl 2p3/2 binding energy from the Fermi level, in eV", "methods_and_checks": ["Plane-wave PAW DFT in VASP 6.6.1, as the difference of total energies with and without a core hole, corrected on a surface for the hole's periodic images. Each functional takes the same structure, which r²SCAN+rVV10 in our DFT code relaxed, mostly from a learned potential's proposal. Each element's binding energies are tied to one measured line, so the functionals' agreement on their size shows little, and it's their changes between members that test them. The runs have a frozen core, and on our test molecules r²SCAN's 2p shifts of Al, Si, P and S were on average 6 to 7% larger than all-electron PySCF's, by up to 0.6 eV, and some metals' were off by as large a share or more. A small shift whose initial- and final-state parts nearly cancel can be off by a larger one. A member with unlike atoms of an element gives the sort that its note names. Unless the quantity names an element, that atom can be of another element from one member to the next, as the one that binds comes first. Outside metals each face has its own zero, its vacuum level, so a change of binding energy between faces includes that of their potentials, and spectra wouldn't show it as it stands. Members can differ in their site and coverage, and their own records have the known errors."], "members": [{"member": "Mo(110), with half a layer of O in threefold hollows (2×1)", "note": "2p3/2 of Cl, bonded to 3 Mo of the surface; its sort is unchecked against measurements", "r²SCAN": 199.09, "RPBE": 199.13, "PBEsol": 199.19}, {"member": "Ru(0001), with a quarter layer of O in hcp hollows (2×2)", "note": "2p3/2 of Cl, bonded to 3 Ru of the surface; its sort is unchecked against measurements", "r²SCAN": 198.42, "RPBE": 198.52, "PBEsol": 198.59}, {"member": "Ir(111), with a quarter layer of O in fcc hollows (2×2)", "note": "2p3/2 of Cl, bonded to 2 Ir of the surface; its sort is unchecked against measurements", "r²SCAN": 198.08, "RPBE": 198.19, "PBEsol": 198.24}], "agreement": {"margin": 0.1, "all methods": {"on_each_member's_sign": {"agree": 3, "disagree": 0}, "on_each_pair's_order": {"agree": 3, "disagree": 0}}, "RPBE against r²SCAN": {"on_each_member's_sign": {"agree": 3, "disagree": 0}, "on_each_pair's_order": {"agree": 3, "disagree": 0}, "mean_difference": 0.0833, "mean_absolute_difference_as_percent_of_the_mean_size": 0.0, "mean_absolute_difference_in_changes_between_members_as_percent_of_their_mean_size": 6.9}, "PBEsol against r²SCAN": {"on_each_member's_sign": {"agree": 3, "disagree": 0}, "on_each_pair's_order": {"agree": 3, "disagree": 0}, "mean_difference": 0.143, "mean_absolute_difference_as_percent_of_the_mean_size": 0.1, "mean_absolute_difference_in_changes_between_members_as_percent_of_their_mean_size": 6.9}}}, {"quantity": "shift from free SiCl4's Cl bonded to Si, in eV", "methods_and_checks": ["Plane-wave PAW DFT in VASP 6.6.1, as the difference of total energies with and without a core hole, corrected on a surface for the hole's periodic images. Each functional takes the same structure, which r²SCAN+rVV10 in our DFT code relaxed, mostly from a learned potential's proposal. Each element's binding energies are tied to one measured line, so the functionals' agreement on their size shows little, and it's their changes between members that test them. The runs have a frozen core, and on our test molecules r²SCAN's 2p shifts of Al, Si, P and S were on average 6 to 7% larger than all-electron PySCF's, by up to 0.6 eV, and some metals' were off by as large a share or more. A small shift whose initial- and final-state parts nearly cancel can be off by a larger one. A member with unlike atoms of an element gives the sort that its note names. Unless the quantity names an element, that atom can be of another element from one member to the next, as the one that binds comes first. Outside metals each face has its own zero, its vacuum level, so a change of binding energy between faces includes that of their potentials, and spectra wouldn't show it as it stands. Members can differ in their site and coverage, and their own records have the known errors."], "members": [{"member": "Mo(110), with half a layer of O in threefold hollows (2×1)", "note": "2p3/2 of Cl, bonded to 3 Mo of the surface; counted from free SiCl4's Cl bonded to Si; its sort is unchecked against measurements", "r²SCAN": -2.53, "RPBE": -2.57, "PBEsol": -2.35}, {"member": "Ru(0001), with a quarter layer of O in hcp hollows (2×2)", "note": "2p3/2 of Cl, bonded to 3 Ru of the surface; counted from free SiCl4's Cl bonded to Si; its sort is unchecked against measurements", "r²SCAN": -3.08, "RPBE": -3.07, "PBEsol": -2.8}, {"member": "Ir(111), with a quarter layer of O in fcc hollows (2×2)", "note": "2p3/2 of Cl, bonded to 2 Ir of the surface; counted from free SiCl4's Cl bonded to Si; its sort is unchecked against measurements", "r²SCAN": -2.92, "RPBE": -2.95, "PBEsol": -2.72}], "agreement": {"margin": 0.1, "all methods": {"on_each_member's_sign": {"agree": 3, "disagree": 0}, "on_each_pair's_order": {"agree": 2, "disagree": 0, "too_close_to_tell": 1}}, "RPBE against r²SCAN": {"on_each_member's_sign": {"agree": 3, "disagree": 0}, "on_each_pair's_order": {"agree": 3, "disagree": 0}, "mean_difference": -0.02, "mean_absolute_difference_as_percent_of_the_mean_size": 0.9, "mean_absolute_difference_in_changes_between_members_as_percent_of_their_mean_size": 9.1}, "PBEsol against r²SCAN": {"on_each_member's_sign": {"agree": 3, "disagree": 0}, "on_each_pair's_order": {"agree": 2, "disagree": 0, "too_close_to_tell": 1}, "mean_difference": 0.22, "mean_absolute_difference_as_percent_of_the_mean_size": 7.7, "mean_absolute_difference_in_changes_between_members_as_percent_of_their_mean_size": 18.2}}}, {"quantity": "shift from the substrate's own line, of a surface atom that the species has changed, in eV", "methods_and_checks": ["Plane-wave PAW DFT in VASP 6.6.1, as the difference of total energies with and without a core hole, corrected on a surface for the hole's periodic images. Each functional takes the same structure, which r²SCAN+rVV10 in our DFT code relaxed, mostly from a learned potential's proposal. Each element's binding energies are tied to one measured line, so the functionals' agreement on their size shows little, and it's their changes between members that test them. The runs have a frozen core, and on our test molecules r²SCAN's 2p shifts of Al, Si, P and S were on average 6 to 7% larger than all-electron PySCF's, by up to 0.6 eV, and some metals' were off by as large a share or more. A small shift whose initial- and final-state parts nearly cancel can be off by a larger one. A member with unlike atoms of an element gives the sort that its note names. Unless the quantity names an element, that atom can be of another element from one member to the next, as the one that binds comes first. Outside metals each face has its own zero, its vacuum level, so a change of binding energy between faces includes that of their potentials, and spectra wouldn't show it as it stands. Members can differ in their site and coverage, and their own records have the known errors."], "members": [{"member": "Mo(110), with half a layer of O in threefold hollows (2×1)", "note": "3d5/2 of surface Mo bonded to O and 10 Mo, and to Cl of the species; its sort is unchecked against measurements", "r²SCAN": 0.21, "RPBE": 0.16, "PBEsol": 0.17}, {"member": "Ru(0001), with a quarter layer of O in hcp hollows (2×2)", "note": "3d5/2 of surface Ru bonded to 9 Ru, and to Si of the species; its sort is unchecked against measurements", "r²SCAN": -0.3, "RPBE": -0.29, "PBEsol": -0.31}, {"member": "Ir(111), with a quarter layer of O in fcc hollows (2×2)", "note": "4f7/2 of surface Ir bonded to 9 Ir, and to Cl of the species; its sort is unchecked against measurements", "r²SCAN": -0.42, "RPBE": -0.41, "PBEsol": -0.39}], "agreement": {"margin": 0.1, "all methods": {"on_each_member's_sign": {"agree": 3, "disagree": 0}, "on_each_pair's_order": {"agree": 2, "disagree": 0, "too_close_to_tell": 1}}, "RPBE against r²SCAN": {"on_each_member's_sign": {"agree": 3, "disagree": 0}, "on_each_pair's_order": {"agree": 3, "disagree": 0}, "mean_difference": -0.01, "mean_absolute_difference_as_percent_of_the_mean_size": 7.5, "mean_absolute_difference_in_changes_between_members_as_percent_of_their_mean_size": 9.5}, "PBEsol against r²SCAN": {"on_each_member's_sign": {"agree": 3, "disagree": 0}, "on_each_pair's_order": {"agree": 2, "disagree": 0, "too_close_to_tell": 1}, "mean_difference": -0.00667, "mean_absolute_difference_as_percent_of_the_mean_size": 8.6, "mean_absolute_difference_in_changes_between_members_as_percent_of_their_mean_size": 11.1}}}]}